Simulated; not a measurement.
{"formula": "C12H14Cl2N4Pd2", "space_group": "P2_1/c", "property": "effective masses", "method": {"name": "r²SCAN+rVV10 without spin–orbit coupling or phonons, as the bare bands' conductivity masses, averaged over each edge's carriers at 300 K", "program": "The DFT code and BoltzTraP2 26.3.1"}, "notes": ["A carrier's mass is the harmonic mean over directions.", "The distance to the next band is the least at one k-point, among the states within 0.1 eV of the edge.", "Values are capped at 50 mₑ. A heavier mass is only rough, and the interpolation's noise can make it far too light.", "Coordinates of k are in the reciprocal axes of the conventional cell."], "caution": "The crystal's structure or ground state is in some doubt; see the notes after the results.", "structure": {"cell": {"a": 4.361, "b": 17.087, "c": 9.237, "beta": 94.76}, "sites": [["Pd", "4e", 0.1647, 0.1294, 0.4313], ["C", "4e", 0.2826, 0.0118, 0.6439], ["C", "4e", 0.2672, 0.5849, 0.6758], ["C", "4e", 0.3642, 0.0897, 0.6135], ["C", "4e", 0.3413, 0.5073, 0.651], ["C", "4e", 0.4106, 0.6255, 0.7942], ["C", "4e", 0.4334, 0.5298, 0.2592], ["N", "4e", 0.0511, 0.5224, 0.0536], ["N", "4e", 0.4113, 0.2321, 0.4521], ["H", "4e", 0.0936, 0.6144, 0.6043], ["H", "4e", 0.2236, 0.0251, 0.0623], ["H", "4e", 0.3546, 0.2368, 0.0407], ["H", "4e", 0.3606, 0.2348, 0.8616], ["H", "4e", 0.3352, 0.6849, 0.8122], ["H", "4e", 0.3689, 0.5896, 0.2794], ["H", "4e", 0.3573, 0.7224, 0.0387], ["Cl", "4e", 0.015, 0.688, 0.3046]], "relaxed_in": "r²SCAN+rVV10", "starting_structure": "a measured one from the Crystallography Open Database"}, "values": {"electron_mass_mₑ": 9.9, "electron_masses_by_direction_mₑ": {"at 30° from the normal to the bc plane": 5.3, "at 6° from [10−1]": 10, "along b": "over 50"}, "electron_density_of_states_mass_mₑ": 9.3, "effective_density_of_conduction_states_at_300_K_per_cm3": 7.1e+20, "conduction_bottom_at": "zone-boundary point k = (0, 0.5, 0.5)", "distance_to_the_next_conduction_band_eV": 0.0, "hole_mass_mₑ": 6.1, "hole_masses_by_direction_mₑ": {"at 5° from the normal to the bc plane": 2.6, "at 5° from c": 10, "along b": "over 50"}, "hole_density_of_states_mass_mₑ": 7.4, "effective_density_of_valence_states_at_300_K_per_cm3": 5.1e+20, "valence_top_at": "near k = (0.45, 0.03, −0.41)", "distance_to_the_next_valence_band_eV": 0.0}, "ground_state": {"method": "r²SCAN+rVV10", "program": "dft", "energy_above_hull_meV_per_atom": 231, "magnetic_order": "none"}, "notes_on_the_results": {"notes": ["Electrons, whose edge lies at the zone-boundary point k = (0, 0.5, 0.5): 5.26 mₑ at 30° from the normal to the bc plane, 10.1 at 6° from [10−1] and 71 along b, with a harmonic mean of 9.90. Their density-of-states mass, with all bands and valleys, is 9.27 mₑ. Two bands meet at the edge, to within 5 meV.", "Holes, whose edge lies at a point near k = (0.45, 0.03, −0.41): 2.59 mₑ at 5° from the normal to the bc plane, 10.4 at 5° from c and 87 along b, with a harmonic mean of 6.06. Their density-of-states mass, with all bands and valleys, is 7.42 mₑ. At the edge's own wavevector, the next band lies 0.02 eV lower. Among the states within 0.1 eV of the edge, that vertical distance falls to zero.", "The remaining notes are on the crystal's structure and ground state.", "Its volume ends 5% smaller than in the measured structure from which it began. The calculation leaves out thermal and zero-point expansion.", "In our tests on crystals of molecules, so narrow a gap in r²SCAN+rVV10 was typically 25 to 40% narrower than HSE06's."], "on_the_method": {"known_error": "We have no test on crystals of molecules or on bands as narrow as its electrons' and holes', whose masses depend strongly on the functional, and whose real carriers often hop as small polarons."}}, "run_times": {"this_property": ["r²SCAN+rVV10 single point with band energies, 5 runs (68 atoms, 16 k-points): from 13 s (bands at 2 k-points) to 2.7 min (bands at 320 k-points) on 16 vCPUs, summing to 5.2 min.", "BoltzTraP2, band interpolation and Boltzmann transport (68 atoms, 8 bands, 196 irreducible k-points): 4 s on 4 vCPUs (AMD EPYC).", "Together these used 83 vCPU-minutes."]}}